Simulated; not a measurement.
{"formula": "BaPtV2O8", "space_group": "P-3", "property": "band gap under pressure", "method": {"name": "r²SCAN, from cells of slightly less and more volume with the shape and atoms relaxed, at 0 K", "program": "dft", "known_error": "In our tests of r²SCAN on nine mostly stiff crystals without moments, the gap's dE/d ln V was on average 1.0 eV from the measured one and its dE/dP 7 meV per GPa, though a soft crystal's error per GPa can be many times that."}, "notes": ["The slopes leave out spin–orbit coupling, which can change them.", "The remaining notes are on the crystal's structure and ground state.", "In our tests on thirteen oxides of pentavalent V, the gap in r²SCAN was from 13% narrower than the measured one to 30% wider, and more often wider.", "With spin–orbit coupling a gap in r²SCAN is usually too narrow, so it needn't be nearer the real one than the gap without."], "caution": "Some of these results are doubtful; see the notes after them.", "structure": {"cell": {"a": 5.182, "c": 7.446}, "sites": [["Ba", "1a", 0, 0, 0], ["Pt", "1b", 0, 0, 0.5], ["V", "2d", "1/3", "2/3", 0.2747], ["O", "2d", "1/3", "2/3", 0.0525], ["O", "6g", 0.0439, 0.3184, 0.3352]], "relaxed_in": "r²SCAN", "starting_structure": "a calculated one from the Alexandria database"}, "values": {"gap_slope_with_pressure_meV_per_GPa": 10.7, "gap_slope_with_log_volume_eV": -0.44, "least_direct_gap_slope_with_log_volume_eV": -0.28, "hydrostatic_bulk_modulus_GPa": 41.1}, "ground_state": {"method": "r²SCAN", "program": "dft", "energy_above_hull_meV_per_atom": 12, "band_gap_eV": 2.39, "band_gap_with_spin_orbit_eV": 2.25, "magnetic_order": "none"}, "notes_on_the_results": {"notes": ["With 2% less and more volume (steps of 0.02 in ln V), and the shape and atoms relaxed, the pressure changes by +0.86 and −0.78 GPa, which is a bulk modulus of 41.1 GPa. Each 1% of volume changes a by 0.43% and c by 0.15%.", "The r²SCAN gap changes by +8 meV when squeezed and by −9 meV when stretched, so dE/d ln V is −0.44 eV and dE/dP is 10.7 meV per GPa.", "The least direct gap changes by +6 meV when squeezed and by −5 meV when stretched, so its dE/d ln V is −0.28 eV and its dE/dP is 6.8 meV per GPa.", "A slope of under 1 eV in the volume is within the method's error, so even its sign is unsure."]}, "run_times": {"this_property": ["r²SCAN relaxation in a fixed cell, 5 runs (12 atoms, 245 k-points): from 6 s (1 step) to 14 s (6 steps) on 16 vCPUs (AMD EPYC), summing to 53 s.", "r²SCAN single point with band energies, 3 runs (12 atoms, bands at 53 k-points): from 12 s (48 k-points) to 17 s (75 k-points) on 4 vCPUs (AMD EPYC), summing to 42 s.", "Together these used 17 vCPU-minutes."]}}